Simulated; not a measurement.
{"formula": "Y6Ni2S", "space_group": "P2_1/c", "property": "plasma frequency and Fermi velocity", "method": {"name": "r²SCAN", "program": "The DFT code and BoltzTraP2 26.3.1", "known_error": "In our tests on 28 metals, its plasma frequencies missed the measured ones by 13% in the median and were mostly too high, most of all in the magnets Fe and FeSn, at 1.7 and 2.6 times the measured."}, "notes": ["BoltzTraP2 interpolated the bands from 952 irreducible k-points. The sums over the Fermi surface are at 300 K, without spin–orbit coupling. The plasma frequency is Drude's, unscreened. All electrons are taken to have one mean free path λ, which isn't calculated. Correlations that make electrons heavier are left out.", "These are the figures of the magnetic order that is given, and can change much with that order."], "caution": "The crystal's structure or ground state is in some doubt; see the notes after the results.", "values": {"plasma_frequency_eV": 1.54, "rms_fermi_velocity_1e5_m_per_s": 1.61, "resistivity_times_mean_free_path_1e-16_ohm_m2": 36.4, "lowest_plasma_frequency_eV": 1.48, "highest_plasma_frequency_eV": 1.64, "resistivity_times_mean_free_path_along_best_axis_1e-16_ohm_m2": 33.2, "resistivity_times_mean_free_path_along_worst_axis_1e-16_ohm_m2": 38.5, "spin_polarisation_of_current_percent": -17}, "structure": {"cell": {"a": 6.476, "b": 7.038, "c": 11.697, "beta": 121.06}, "sites": [["Y", "4e", 0.0989, 0.0503, 0.2529], ["Y", "4e", 0.2559, 0.6677, 0.0749], ["Y", "4e", 0.4108, 0.1833, 0.0735], ["Ni", "4e", 0.3177, 0.1109, 0.7657], ["S", "2a", 0, 0, 0]], "relaxed_in": "r²SCAN", "starting_structure": "a calculated one from the Alexandria database"}, "ground_state": {"method": "r²SCAN", "program": "dft", "energy_above_hull_meV_per_atom": 48, "magnetic_order": "ferromagnetic", "kind_of_order_is_decided_in_this_method": false}, "notes_on_the_results": {"notes": ["The plasma frequency is 1.64 eV at 9° from [10−1], 1.49 at 27° from [101] and 1.48 along b, with a root mean square of 1.54.", "The resistivity times λ is 33.2 × 10⁻¹⁶ Ω m² at 7° from [10−1], 38.2 along b and 38.5 at 27° from the normal to the bc plane, with a harmonic mean of 36.4.", "The mean plasma frequency is 0.99 eV for the majority spin and 1.18 eV for the minority spin, which add in squares. In these sums the two spins have 0.50 and 0.39 states per eV and atom, with root-mean-square velocities of 1.38 and 1.85 × 10⁵ m/s. With one relaxation time, the current's spin polarisation is 17%, in favour of the minority spin.", "The remaining notes are on the crystal's structure and ground state.", "The magnetic order is undecided, since a rougher run with opposed spins, which are slight within the atomic spheres, ended near or below parallel spins and wasn't followed up. DFT often gives a metal weak moments that the real one lacks, so this one's may not be real."]}, "run_times": {"this_property": ["r²SCAN single point with band energies, 8 runs (18 atoms, 216 k-points, spin-polarised): from 2.8 min (bands at 53 k-points) to 5.6 min (bands at 476 k-points) on 16 vCPUs (Intel Xeon), summing to 34 min.", "BoltzTraP2, band interpolation and Boltzmann transport, 4 runs (18 atoms): from 3 s (21 bands, 53 irreducible k-points) to 9 s (22 bands, 952 irreducible k-points) on 4 vCPUs (AMD EPYC), summing to 20 s.", "Together these used 9.0 vCPU-hours."]}}